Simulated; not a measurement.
{"formula": "Ta2Nb3Mo", "space_group": "Cmmm", "property": "electric field gradients and quadrupole couplings", "method": {"name": "r²SCAN", "program": "dft", "known_error": "In our tests on 74 crystals, 83 quadrupole couplings of various elements lay typically 10% from the measured ones, and within 25% four times in five, though small ones can be far off."}, "notes": ["The gradients are for atoms at rest. Vzz is the tensor's principal value of largest size. A coupling is the size of eQVzz/h, for the isotope's tabulated quadrupole moment Q (Stone, IAEA, INDC(NDS)-0833, 2021). A site's number counts its element's sites in the structure's order.", "Spin–orbit coupling is left out, which can move the gradients at and beside Ta. In our tests it moved some heavy elements' by next to nothing, and Bi's in Bi₂Se₃ by over half."], "caution": "Some of these results are doubtful; see the notes after them.", "values": {"sites": {"Ta1": {"Vzz_1e21_V_per_m2": null}, "Ta2": {"Vzz_1e21_V_per_m2": null}, "Ta3": {"Vzz_1e21_V_per_m2": null}, "Nb1": {"Vzz_1e21_V_per_m2": 1.18, "asymmetry": 0.19, "Vzz_axis": "along a", "isotope": "93Nb", "quadrupole_coupling_size_MHz": 9.16, "highest_NQR_line_MHz": 1.52}, "Nb2": {"Vzz_1e21_V_per_m2": -0.87, "asymmetry": 0.79, "Vzz_axis": "along a", "isotope": "93Nb", "quadrupole_coupling_size_MHz": 6.75, "highest_NQR_line_MHz": 1.07}, "Mo": {"Vzz_1e21_V_per_m2": -1.21, "asymmetry": 0.44, "isotope": "95Mo", "quadrupole_coupling_size_MHz": 0.641, "highest_NQR_line_MHz": 0.186}}}, "structure": {"cell": {"a": 4.627, "b": 13.852, "c": 6.582}, "sites": [["Ta", "2a", 0, 0, 0], ["Ta", "2d", 0, 0, 0.5], ["Ta", "4i", 0, 0.3336, 0], ["Nb", "4l", 0, 0.5, 0.2551], ["Nb", "8n", 0, 0.1695, 0.2578], ["Mo", "4j", 0, 0.3344, 0.5]], "relaxed_in": "r²SCAN", "starting_structure": "a calculated one from the Alexandria database"}, "ground_state": {"method": "r²SCAN", "program": "dft", "energy_above_hull_meV_per_atom": 42, "magnetic_order": "none"}, "notes_on_the_results": {"notes": ["In 10²¹ V/m², Vzz comes out as +1.87 (asymmetry 0.93) at Ta1, +1.96 (asymmetry 0.06) at Ta2 and +3.0 (asymmetry 0.15) at Ta3. That isn't given as a value, since it changes much with the k-points.", "At Nb1, a coarser mesh of k-points changes the gradient by 9%.", "At Nb2, a coarser mesh of k-points changes the gradient by 21%.", "By Löwdin's projections, Nb1's d orbitals hold 4.40 electrons, and dxy + dx²−y² − (dxz + dyz)/2 − dz² is −0.05, with z along the axis of Vzz; Nb2's d orbitals hold 4.35 electrons, and dxy + dx²−y² − (dxz + dyz)/2 − dz² is +0.02, with z along the axis of Vzz. These counts move charge from anions to cations, so they compare only between sites with like neighbours, and to about 0.03 electron. A positive imbalance makes Vzz more positive, but uneven p orbitals, which aren't counted, often outweigh it.", "At Mo, a coarser mesh of k-points may change the gradient by up to a quarter, or by 0.04 × 10²¹ V/m² where it is small.", "Where the asymmetry is near 1, Vzz's sign and axis say little."]}, "run_times": {"this_property": ["r²SCAN single point with electric field gradients, 2 runs (12 atoms): 13 s (432 k-points) and 18 s (900 k-points) on 16 vCPUs (AMD EPYC).", "r²SCAN single point (12 atoms, 432 k-points): 14 s on 16 vCPUs (AMD EPYC).", "Together these used 12 vCPU-minutes."]}}